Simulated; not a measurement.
{"formula": "K7NbP4", "space_group": "Pmn2_1", "property": "relaxed structure and formation energy", "method": {"name": "r²SCAN+rVV10", "program": "dft"}, "notes": ["A learned potential took the relaxation's first steps, and DFT finished it. No distortion of lower symmetry was looked for, except any that an order of spins or orbitals brings, so the crystal may be unstable against one.", "The hull is built from a list of measured and predicted phases of these elements, in the same method. Most of those were relaxed by a learned potential and then loosely by DFT, which in a few left the potential's cell as it was.", "In our tests the cohesive energies of 22 transition metals missed by 0.4 eV per atom on average, and a compound carries its elements' errors in proportion.", "A label such as K1 counts that element's sites, in the structure's order.", "The formation energy is relative to bcc K, bcc Nb and black P (measured enthalpies usually start from red P or else from white P, which lies higher).", "Our list of phases has no other structure of this formula, so none was compared.", "The gap in r²SCAN+rVV10 is typically 20 to 30% too narrow, by our tests."], "values": {"formation_energy_eV_per_atom": -0.594, "energy_above_hull_meV_per_atom": 0, "cohesive_energy_eV_per_atom": 2.88, "band_gap_eV": 1.71, "gap_is_direct": false, "least_direct_gap_eV": 1.73, "density_g_per_cm3": 2.28, "volume_Å3_per_atom": 29.71, "magnetic_order": "none", "dimensions_of_bonding": 3, "is_polar": true, "nearest_neighbours_Å": {"Nb–P": 2.4, "K–P": 3.08, "K–K": 3.17}, "neighbours": {"K1": "6 K (1 at 3.17, 4 at 3.63 and 1 at 3.98 Å), 1 Nb at 3.41 Å and 6 P at 3.42 to 3.91 Å", "K2": "4 P (1 at 3.08, 2 at 3.29 and 1 at 3.41 Å) and 1 K at 3.17 Å [KP₄, with angles of 73, 104, 115 and 127°]", "K3": "3 P (1 at 3.18 and 2 at 3.28 Å), 7 K at 3.48 to 3.98 Å and 1 Nb at 3.80 Å", "K4": "6 P at 3.34 to 3.77 Å, 3 K (1 at 3.53, 1 at 3.54 and 1 at 3.56 Å) and 1 Nb at 3.60 Å", "K5": "4 P at 3.12 to 3.31 Å and 4 K (1 at 3.48, 1 at 3.56 and 2 at 3.63 Å)", "Nb": "4 P (1 at 2.40, 1 at 2.42 and 2 at 2.45 Å) and 1 K at 3.41 Å [NbP₄ tetrahedron]", "P1 and P3": "1 Nb at 2.42 to 2.45 Å and 8 K at 3.24 to 3.91 Å", "P2": "1 Nb at 2.40 Å and 9 K at 3.08 to 3.77 Å"}, "lowest_mixture_of_other_formulas": [{"formula": "K6NbP4", "space_group": "P6_3mc", "share_of_atoms": 0.611, "formation_energy_eV_per_atom": -0.577, "structure_is_from": "Alexandria"}, {"formula": "K3P", "space_group": "P6_3/mmc", "share_of_atoms": 0.333, "formation_energy_eV_per_atom": -0.36, "structure_is_from": "the Materials Project"}, {"formula": "NbP", "space_group": "I4_1md", "share_of_atoms": 0.056, "formation_energy_eV_per_atom": -1.126, "structure_is_from": "the Materials Project"}], "energy_above_that_mixture_meV_per_atom": -59}, "structure": {"cell": {"a": 9.914, "b": 8.924, "c": 8.06}, "sites": [["K", "2a", 0, 0.0413, 0], ["K", "2a", 0, 0.3434, 0.206], ["K", "2a", 0, 0.9097, 0.4717], ["K", "4b", 0.2089, 0.5354, 0.4921], ["K", "4b", 0.2141, 0.1669, 0.6624], ["Nb", "2a", 0, 0.6781, 0.8679], ["P", "2a", 0, 0.4162, 0.7902], ["P", "2a", 0, 0.6862, 0.1651], ["P", "4b", 0.2031, 0.8095, 0.7733]], "relaxed_in": "r²SCAN+rVV10", "before_relaxation": {"source": "a guess, made by putting other elements into another crystal's structure, and relaxing or resizing it with learned potentials", "space_group": "Pmn2_1", "cell": {"a": 10.041, "b": 8.953, "c": 8.15}, "sites": [["K", "2a", 0, 0.0421, 0], ["K", "2a", 0, 0.3447, 0.2134], ["K", "2a", 0, 0.9062, 0.4772], ["K", "4b", 0.2096, 0.5377, 0.4996], ["K", "4b", 0.2161, 0.1685, 0.6626], ["Nb", "2a", 0, 0.677, 0.8739], ["P", "2a", 0, 0.4153, 0.7975], ["P", "2a", 0, 0.6857, 0.1692], ["P", "4b", 0.2008, 0.8073, 0.7788]]}}, "notes_on_the_results": {"notes": ["The relaxed crystal is itself among the listed phases, one built by analogy with a form of K₇NbAs₄.", "No moments survive from a start with parallel spins.", "The band gap is indirect, from the zone-boundary point k = (0, 0.5, 0) to the zone-boundary point k = (0.5, 0.5, 0.5). The least direct gap lies at a point near k = (0, 0.5, 0.33). Here k is in the reciprocal axes of the conventional cell."], "on_the_method": {"known_error": "On compounds with a large volume per atom in our tests, it missed measured formation enthalpies by 0.06 eV per atom and volumes by 1.7% on average. Its competing phases and elements may have used any of our builds. Put on one zero, their energies agreed within 0.13 meV per atom in nine of ten, but about one magnetic run in fifty ended in another state."}}, "run_times": {"relaxation_and_ground_state": ["The learned potential PET-MAD, first guess at the structure, which DFT may not use (24 atoms): 11 s on 4 vCPUs (Intel Xeon).", "r²SCAN+rVV10 single point, 2 runs (24 atoms): 20 s (3×3×3 k-mesh, spin-polarised) and 24 s (54 k-points) on 16 vCPUs (Intel Xeon).", "r²SCAN+rVV10 relaxation (24 atoms, 3×3×3 k-mesh, 5 steps): 21 s on 16 vCPUs (Intel Xeon).", "r²SCAN+rVV10 single point with band energies, 3 runs (24 atoms, 3×3×3 k-mesh): from 17 s (bands at 10 k-points) to 32 s (bands at 32 k-points) on 16 vCPUs, summing to 68 s.", "Together these used 36 vCPU-minutes."]}}